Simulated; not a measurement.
{"formula": "Fr2NaAmF6", "space_group": "Fm-3m", "property": "magnetic ordering temperature, exchange couplings and magnons", "method": {"name": "r²SCAN fit to collinear orders' energies, with a classical Monte Carlo", "program": "The DFT code and UppASD 6.0.2", "known_error": "Our tests had too few crystals with such spins to give its error."}, "notes": ["These values belong to the calculated collinear order, which may well not be the real one, and another order would have others.", "The couplings are from the energies of collinear orders, with the relaxed crystal held. 10 runs were made, in cells of up to 40 atoms. The k-meshes have 24 to 64 points. The order's distortion, which is averaged out of the structure, is left out of these runs too. It lowers the calculated order, so the model can understate that order's stability and its ordering temperature.", "The Curie–Weiss temperature is much rougher than an ordering temperature, and can have the wrong sign where couplings compete.", "With the same couplings, quantum spins S would have mean-field and Curie–Weiss temperatures (S + 1)/S times as large as these classical ones.", "The remaining notes are on the crystal's structure and ground state.", "Nearly all the compounds of Am and Fr from which the hull is built are copies of like elements' compounds, so a missing competing phase is likelier than usual.", "A partly filled 5f shell has several states in r²SCAN, and a calculation can end in one that is up to 0.1 eV per atom above the lowest, with another gap and another ranking of the magnetic orders. In our tests against measurement, r²SCAN bound trivalent americium too weakly, by about 0.8 eV for each Am atom, and tetravalent by 0.4. So it can make americium divalent where it really isn't.", "The ground state's moments on americium are the spins alone, without the orbital moments that spin–orbit coupling brings. In trivalent americium, the usual kind, the orbital moment cancels the spin, so americium may really have no moment.", "r²SCAN puts the filled 5f levels of americium too high and the empty ones too low, so the real gap may be much wider than r²SCAN's, as it was by 1.5 to 2 eV in our tests of three dioxides.", "With spin–orbit coupling a gap in r²SCAN is usually too narrow, so it needn't be nearer the real one than the gap without.", "r²SCAN can choose the wrong magnetic order, or give one to a crystal that really has none."], "caution": "Some of these results are doubtful; see the notes after them.", "values": {"curie_temperature_K": null}, "structure": {"cell": {"a": 9.269}, "sites": [["Fr", "8c", 0.25, 0.25, 0.25], ["Na", "4a", 0, 0, 0], ["Am", "4b", 0.5, 0.5, 0.5], ["F", "24e", 0.2536, 0, 0]], "relaxed_in": "r²SCAN", "starting_structure": "a guess, made by putting other elements into another crystal's structure, with its cell estimated from like compounds, by learned potentials and a fit to DFT's volumes"}, "ground_state": {"method": "r²SCAN", "program": "dft", "energy_above_hull_meV_per_atom": 5, "magnetic_order": "ferromagnetic", "kind_of_order_is_decided_in_this_method": false}, "notes_on_the_results": {"notes": ["The fit is too poor for any of the figures below to be given as a value. Such a misfit comes from couplings of more than two spins, from orbitals that are filled differently in different orders, or from longer couplings than could be fitted.", "They are fitted to E = −Σ J e·e over pairs of unit vectors, so a positive J favours parallel spins. There are 2 couplings, out to 9.3 Å, which take in those of longer bonds. Of the couplings, 1 is too small to tell from none, and taken as none. The fit misses the energies by 94 meV per spin, where those energies span 220 meV per spin. The spins are Am 6.0 μB, by the orders' net moments. Spin–orbit coupling is left out, and the functional describes the f moments of Am badly, so what follows may be far from the truth.", "The chief couplings in meV, each with the first atom's number of such neighbours: Am–Am −15.4 (6 at 9.27 Å).", "All of one atom's couplings add up to: Am −92.1 meV.", "Cooled in UppASD, the model ends in a spiral or canted state, 92 meV per spin below this order. In that state the Am–Am pairs at 9.27 Å that are parallel in this order have a mean cosine of −1.00. The gain is under twice what the fit misses its own energies by, so it doesn't show which state is really lower.", "In a classical Monte Carlo (UppASD) the cooled state orders at 262 K, against 356 K in mean field. That state isn't the collinear order that was calculated. The order's stiffness depends on distant couplings, which stand in for all longer ones, so the Monte Carlo's figure is rough. The Curie–Weiss temperature is −356 K for these classical spins.", "The remaining notes are on the crystal's structure and ground state.", "The magnetic order is undecided, since the lowest states are too close to rank with confidence.", "A distortion to a lower symmetry strains the crystal by up to 0.9% and shifts atoms by up to 0.04 Å, which is averaged out in the structure that is given."]}, "run_times": {"this_property": ["r²SCAN single point, 4 runs (20 atoms, spin-polarised): from 53 s (49 k-points) to 3.0 min (64 k-points) on 4 vCPUs (Intel Xeon), summing to 6.7 min.", "r²SCAN single point, 6 runs (40 atoms, spin-polarised): from 51 s (36 k-points) to 3.3 min (24 k-points) on 16 vCPUs (Intel Xeon), summing to 10 min.", "UppASD, classical Heisenberg Monte Carlo temperature scan with the model's ground state (1 spin and 3 couplings per cell, supercells of some thousands of spins): 26 s on 16 vCPUs (AMD EPYC).", "Together these used 3.3 vCPU-hours."]}}